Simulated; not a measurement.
{"formula": "ZrZnGaAl", "space_group": "Pmmm", "property": "phonon-limited electrical resistivity", "method": {"name": "Harmonic phonons and their coupling to the electrons by linear response in r²SCAN, without spin–orbit coupling, and then the Boltzmann equation, whose result our own script scales to the converged plasma energy", "program": "dft", "known_error": "In our tests it gave 0.35 to 1.6 times the measured resistivities of 37 compounds, and typically 0.85 times."}, "notes": ["Ga and Al are ordered here on sites with like surroundings, over which a real sample may mix them at random. The resistivity is the ordered model's. Scattering by disorder is left out, and can far outweigh the phonons', so the disordered alloy's may be many times higher.", "The mesh of phonons stands for a supercell 12 Å wide. The electrons' smearing of 0.4 eV, with which the phonons were calculated, can hide a weak charge-density wave. For the sums over the Fermi surface, the phonons and their coupling were interpolated onto a much denser mesh.", "The resistivity that is given without an axis is the inverse of the conductivity's mean over directions, the mean free path is a mean too, and the plasma energy a root mean square.", "In our tests on 20 superconductors, λ in r²SCAN was typically 1.5 times the value inferred from experiment."], "caution": "Some of these results are doubtful; see the notes after them.", "structure": {"cell": {"a": 4.013, "b": 4.044, "c": 4.08}, "sites": [["Zr", "1a", 0, 0, 0], ["Zn", "1g", 0, 0.5, 0.5], ["Ga", "1f", 0.5, 0.5, 0], ["Al", "1d", 0.5, 0, 0.5]], "relaxed_in": "r²SCAN", "starting_structure": "a calculated one from the Alexandria database"}, "values": {"resistivity_300K_microohm_cm": 7.1, "resistivity_by_axis_300K_microohm_cm": {"a": 6.6, "b": 7.6, "c": 7.1}, "resistivity_rise_300K_percent_per_K": 0.38, "resistivity_77K_microohm_cm": 0.87, "resistivity_of_8nm_wire_along_best_of_three_axes_300K_microohm_cm": 27, "current_weighted_mean_free_path_300K_nm": 22, "drude_lifetime_300K_fs": 21, "electronic_thermal_conductivity_by_wiedemann_franz_300K_W_per_m_K": 100, "plasma_energy_eV": 5.7, "plasma_energy_by_axis_eV": {"a": 5.9, "b": 5.6, "c": 5.7}, "root_mean_square_fermi_speed_1e6_m_per_s": 0.98, "states_of_both_spins_at_fermi_level_per_eV_per_atom": 0.22, "electron_phonon_coupling_lambda": 0.19, "transport_electron_phonon_coupling": 0.22, "phonon_energy_below_which_half_of_the_transport_coupling_lies_meV": 21, "phonon_energy_below_which_half_of_the_resistivity_at_77K_lies_meV": 18}, "ground_state": {"method": "r²SCAN", "program": "dft", "energy_above_hull_meV_per_atom": 0, "magnetic_order": "none"}, "notes_on_the_results": {"notes": ["In μΩ cm, the resistivity is 1207 times the transport coupling, λ_tr, over the square of the plasma energy in eV, times 0.93 for how fully 300 K excites the phonons, and times 0.96 for the rest: the current favours the states that scatter least, and the bands change within kT of the Fermi level. The rise with temperature and the value at 77 K are by Ziman's formula, which at 77 K lay 10 to 80% above the full Boltzmann equation in our tests.", "The wire is a square one along a, the best of three directions at right angles, whose walls scatter every electron diffusely. Wires in other directions may differ: in our two tests on cubic metals, they gave up to 7% more in NiAl, and about twice as much in ReO₃.", "The mean free path isn't scaled to the converged plasma energy, and its convergence with the mesh for the Fermi surface wasn't checked. With an eighth of the points on the mesh for the Fermi surface, the resistivity comes out within 1%, and the wire's differs by under 1%. The full mesh's density of states is within 3% of the converged one. The phonons' own mesh wasn't refined. The phonons were calculated directly at none of the wavevectors that would double the primitive cell, so an instability there could be missed."]}, "run_times": {"this_property": ["r²SCAN single point (4 atoms, 128 k-points): 4 s on 4 vCPUs (Intel Xeon).", "r²SCAN relaxation (4 atoms, 588 k-points, 3 steps): 10 s on 4 vCPUs (Intel Xeon).", "r²SCAN relaxation (4 atoms, 3,168 k-points, 3 steps): 14 s on 16 vCPUs (Intel Xeon).", "r²SCAN DFPT electron–phonon coupling with its ground state, Boltzmann resistivity and Eliashberg equations (4 atoms, 9×9×9 k-mesh, 3×3×3 q-mesh, 20×20×20 fine k- and q-mesh): 7.2 min on 60 vCPUs (Intel Xeon).", "Together these used 7.3 vCPU-hours."]}}